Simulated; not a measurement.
{"formula": "Zr3Fe4Ge4", "space_group": "Immm", "property": "altermagnetism and spin splitting", "method": {"name": "r²SCAN", "program": "dft", "known_error": "Its classing of a given order agreed with a second analysis for all 137 antiferromagnets in our tests, so it is as sure as the calculated order and structure."}, "notes": ["The remaining notes are on the crystal's structure and ground state.", "r²SCAN puts the magnetic metals Cr, Fe and Co too low in energy beside many of their compounds, so one that has been made can seem unstable, most of all where that element is among its competing phases.", "r²SCAN can give a metal moments that are too large, or that the real one lacks, and can choose the wrong order."], "caution": "The crystal's structure or ground state is in some doubt; see the notes after the results.", "values": {"is_altermagnet": false, "largest_spin_moment_within_a_sphere_μB": 2.43, "best_other_order_less_best_altermagnet_meV_per_magnetic_atom": -10}, "structure": {"cell": {"a": 3.975, "b": 6.632, "c": 13.093}, "sites": [["Zr", "2a", 0, 0, 0], ["Zr", "4j", 0.5, 0, 0.3731], ["Fe", "8l", 0, 0.3154, 0.3253], ["Ge", "4h", 0, 0.1986, 0.5], ["Ge", "4i", 0, 0, 0.2208]], "relaxed_in": "r²SCAN", "starting_structure": "a calculated one, made by putting other elements into a structure from the Materials Project or the Crystallography Open Database and relaxing it with the learned potential PET-OMat"}, "ground_state": {"method": "r²SCAN", "program": "dft", "energy_above_hull_meV_per_atom": 36, "magnetic_order": "antiferromagnetic"}, "notes_on_the_results": {"notes": ["In the calculated order, spins are parallel out to 2.45 Å, and opposed in half of the Fe–Fe pairs at 2.93 Å and in all at 3.98 Å. The real crystal's pattern can be another.", "It isn't an altermagnet, since a translation takes one spin's atoms to the other's, which makes the two spins' bands the same at every k-point. Of the orders that were searched, the best altermagnet lies 10 meV per Fe higher.", "The remaining notes are on the crystal's structure and ground state.", "In its magnetic order, a distortion shifts atoms by up to 0.03 Å, which is averaged out in the structure that is given."]}}